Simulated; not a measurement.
{"material": "amorphous SiO₂/largely crystalline HfO₂ with an oxide layer of 75% V and 25% Y", "family": "dipole layers between amorphous silica and largely crystalline hafnia", "design": {"dopant": "V", "codopant": "Y", "share": 25}, "added_cations_1e14_per_cm2": {"V": 5.44, "Y": 1.81}, "method": "Learned potentials made this structure. NEP89 quenched the two films, and PET-MAD relaxed them, and then, with every mass set to 25 u, melted the middle of the stack at 5000 K, held it at 3200 K for 4.5 ps, cooled it to 1400 K in 9 ps and then to 100 K, and relaxed it. r²SCAN at 500 eV (PAW, Γ point, dipole correction) then relaxed it for up to 12 steps, towards 0.12 eV/Å. Atoms tagged 0 stayed where the potentials put them, and those tagged 2 moved as one body. The undoped stacks' and crystalline oxides' values were calculated beforehand in the DFT code, with the same PAW files. A threshold shift is the vacuum step of a blank, which is the same stack with a layer of HfO₂, less this stack's.", "check_against_measurements": "This method missed its check: for six elements, differences between mean shifts were 0.32 V off, where 0.25 was allowed and predicting no change gives 0.44. That supports a large change's direction, and not its size. The other quantities are unchecked. No measured shift was compared for V. Measured with Y alone, in other stacks: −0.14 V for 0.1 nm of its oxide, and −0.22 V for 0.7 nm (Zheng et al., IEEE Transactions on Electron Devices, 2022).", "limits": "There is no silicon channel, gate metal or fixed charge, and the layer was put at the interface by hand. The potentials have no explicit long-range electrostatics. PET-MAD's energies favour large dipoles more than r²SCAN's do, so it probably exaggerates differences between layers. The slab's free faces can set its gap. The melt's height is fixed by an assumed volume for each oxide, which the added thickness mostly repeats.", "note": "This is one small glass. Its step scatters from glass to glass by 0.6 to 1.2 V, depending on the layer, so only the mean of many is a prediction. A state's shares are as the DFT code divides it among the atoms, and another division would give other shares.", "zero_of_the_shifts": "The blank only adds HfO₂ to HfO₂, which should shift nothing, yet its vacuum step lies 0.26 ± 0.05 V from that of the stack with no layer, for an unknown cause. So the zero of these shifts is unsure by about that much, and those from the blank were mostly more negative than the measured ones.", "threshold_shift_of_all_cells_V": {"mean": -0.318, "standard_error": 0.074, "cells": 126, "mean_from_the_stack_with_no_layer": -0.05}, "r2SCAN": {"vacuum_step_hafnia_less_silica_eV": -1.171, "slab_gap_eV": 1.73, "highest_filled_state_shares": {"Si": 0.0, "O": 0.95, "Hf": 0.05, "V": 0.0, "Y": 0.0}, "lowest_empty_state_shares": {"Si": 0.01, "O": 0.26, "Hf": 0.01, "V": 0.72, "Y": 0.0}, "threshold_shift_V": -0.742, "largest_force_left_eV_per_angstrom": 0.119, "dopants": {"V": {"effective_coordination_number": 3.91, "oxygen_bond_angstrom": 1.724, "share_of_its_oxygens_on_Si": 0.35, "share_of_its_oxygens_on_Hf": 0.3}, "Y": {"effective_coordination_number": 5.68, "oxygen_bond_angstrom": 2.324, "share_of_its_oxygens_on_Si": 0.33, "share_of_its_oxygens_on_Hf": 0.5}}, "Si_O_Si_bridges": 43, "oxygens_on_one_Si": 11, "O_O_bonds": 0}, "structure_from_the_learned_potentials": {"cell_angstrom": [10.5, 10.5, 30.0], "elements": "Si Si O O O O Si Si O Si Si Si O O Si O O O O O Si Si Si O Si Si O O Si Si O Si O O O O O Si Si O O O O O O O O O O O Si O Si O O O Si O O O Si O O O O O O O O Si Si O O O O O O O O Hf Hf O Hf Hf O O Hf O O Hf Hf O O O Hf O O O O O O O Hf O O Hf Hf Hf Hf O O Hf Hf O O O Hf Hf O O O O O O Hf O O Hf Hf O O O O Hf O O Hf O O O Hf O Hf O O O O V O O O O V V O O O Y O V O Y O V O O O O V O", "tags": "01010001011101111101010101100000111011110001101110110101101000011001101012222211222222211221121212121111111222211221222111212212121221111122111111111111111111111111111111", "positions_angstrom": [[0.085, 1.847, 6.414], [1.41, 8.62, 9.541], [5.733, 1.923, 9.076], [3.744, 3.441, 9.947], [9.48, 2.924, 5.782], [9.494, 8.159, 6.354], [8.336, 3.964, 6.409], [0.138, 8.986, 12.208], [6.788, 7.422, 6.124], [2.508, 3.521, 10.939], [6.798, 1.116, 9.994], [1.871, 0.45, 11.334], [6.843, 3.628, 5.835], [3.888, 8.747, 14.11], [4.938, 7.858, 13.303], [1.444, 4.636, 16.283], [4.245, 6.533, 12.666], [6.518, 10.023, 9.858], [8.656, 5.58, 6.305], [7.316, 5.676, 12.928], [0.212, 9.227, 6.705], [10.458, 4.764, 10.958], [4.4, 2.756, 8.681], [0.067, 4.578, 12.546], [8.275, 7.118, 6.786], [8.125, 6.577, 9.893], [2.287, 9.908, 10.132], [4.267, 8.167, 5.342], [3.259, 9.254, 6.092], [3.869, 7.798, 8.461], [1.657, 8.867, 5.981], [5.261, 3.991, 6.096], [7.878, 3.427, 11.985], [7.123, 5.302, 10.231], [0.474, 8.176, 10.802], [4.216, 2.88, 5.471], [2.826, 0.223, 12.645], [2.536, 5.816, 15.915], [6.839, 4.639, 11.68], [6.452, 1.353, 11.596], [1.594, 2.156, 5.864], [10.28, 0.24, 6.218], [2.362, 7.375, 8.889], [4.902, 7.974, 9.712], [9.26, 8.812, 12.978], [8.092, 7.309, 8.406], [9.86, 3.486, 10.164], [1.872, 2.027, 10.986], [8.289, 1.553, 9.492], [3.715, 9.208, 7.663], [4.124, 4.952, 13.107], [5.586, 8.755, 12.135], [5.203, 6.975, 6.021], [5.292, 4.349, 11.985], [8.313, 3.641, 7.99], [9.409, 2.932, 14.549], [6.103, 8.644, 10.59], [0.012, 2.103, 8.015], [7.458, 7.766, 10.752], [4.516, 6.73, 7.461], [3.172, 1.799, 6.142], [5.078, 5.465, 5.396], [3.427, 1.845, 7.752], [1.529, 4.702, 10.437], [9.583, 6.031, 10.367], [3.462, 0.288, 5.585], [4.916, 3.97, 7.708], [2.125, 10.231, 15.202], [3.77, 5.934, 16.933], [9.313, 2.744, 8.883], [2.545, 9.58, 13.798], [0.502, 9.185, 8.323], [5.983, 7.302, 14.504], [4.314, 4.304, 22.845], [1.837, 2.548, 24.603], [4.646, 6.053, 24.657], [9.896, 2.546, 24.657], [1.837, 6.051, 24.603], [5.096, 0.838, 19.045], [9.303, 5.91, 19.266], [3.203, 9.55, 23.13], [7.086, 9.552, 24.601], [5.791, 7.799, 24.231], [0.54, 4.296, 24.232], [4.314, 0.801, 22.846], [1.786, 7.801, 22.644], [0.539, 7.797, 24.231], [0.45, 6.226, 20.372], [5.171, 4.158, 18.987], [0.542, 0.796, 24.232], [8.454, 9.549, 23.13], [2.78, 1.916, 18.027], [5.677, 9.504, 20.866], [9.566, 0.798, 22.845], [4.063, 2.575, 19.467], [7.036, 7.797, 22.644], [9.115, 0.092, 15.816], [1.837, 9.548, 24.603], [2.547, 4.328, 18.845], [7.088, 6.052, 24.604], [4.506, 0.891, 16.103], [2.963, 5.914, 20.924], [6.638, 4.396, 20.51], [6.961, 9.618, 14.97], [3.09, 9.399, 20.982], [1.784, 7.887, 20.595], [1.52, 4.416, 20.616], [3.203, 6.053, 23.13], [5.789, 0.799, 24.232], [4.645, 9.549, 24.656], [7.084, 2.548, 24.602], [1.194, 3.08, 17.587], [9.579, 9.813, 19.178], [9.897, 6.047, 24.654], [1.786, 4.3, 22.647], [10.34, 1.24, 18.624], [8.453, 2.546, 23.131], [8.454, 6.048, 23.129], [4.643, 2.553, 24.658], [0.408, 9.223, 20.395], [2.794, 2.774, 20.965], [3.102, 7.694, 19.028], [9.564, 4.295, 22.846], [8.151, 2.487, 20.766], [3.203, 2.552, 23.13], [7.036, 0.799, 22.645], [7.799, 0.568, 18.865], [5.788, 4.301, 24.233], [8.778, 2.468, 18.773], [7.034, 4.301, 22.647], [8.103, 6.023, 20.99], [1.786, 0.802, 22.645], [9.564, 7.798, 22.842], [6.958, 7.963, 20.396], [3.018, 9.98, 17.7], [5.62, 2.568, 20.876], [6.664, 0.774, 20.611], [10.487, 3.831, 19.378], [4.315, 7.801, 22.843], [9.896, 9.547, 24.656], [4.25, 9.429, 19.287], [7.908, 4.433, 18.947], [3.997, 5.874, 18.934], [8.236, 9.668, 20.949], [7.713, 4.932, 15.663], [9.977, 6.285, 17.384], [7.496, 2.204, 16.952], [8.392, 3.253, 15.812], [8.558, 7.839, 19.122], [1.626, 2.1, 15.871], [0.361, 0.065, 11.78], [9.34, 8.039, 15.38], [2.91, 0.677, 16.506], [0.017, 7.641, 16.506], [6.814, 2.395, 14.358], [2.911, 5.233, 14.412], [2.951, 3.867, 12.502], [1.137, 3.654, 14.174], [1.625, 7.174, 15.852], [6.654, 5.704, 14.494], [0.082, 8.914, 17.609], [6.509, 0.118, 16.948], [1.381, 8.615, 13.221], [7.485, 1.945, 12.914], [5.293, 4.722, 14.377], [9.638, 3.418, 17.011], [5.946, 8.743, 18.449], [8.536, 0.689, 13.28], [8.579, 9.715, 14.55], [5.685, 6.322, 20.11]]}, "structure_after_r2SCAN": {"cell_angstrom": [10.5, 10.5, 30.0], "elements": "Si Si O O O O Si Si O Si Si Si O O Si O O O O O Si Si Si O Si Si O O Si Si O Si O O O O O Si Si O O O O O O O O O O O Si O Si O O O Si O O O Si O O O O O O O O Si Si O O O O O O O O Hf Hf O Hf Hf O O Hf O O Hf Hf O O O Hf O O O O O O O Hf O O Hf Hf Hf Hf O O Hf Hf O O O Hf Hf O O O O O O Hf O O Hf Hf O O O O Hf O O Hf O O O Hf O Hf O O O O V O O O O V V O O O Y O V O Y O V O O O O V O", "tags": "01010001011101111101010101100000111011110001101110110101101000011001101012222211222222211221121212121111111222211221222111212212121221111122111111111111111111111111111111", "positions_angstrom": [[0.085, 1.847, 6.414], [1.427, 8.637, 9.521], [5.733, 1.923, 9.076], [3.758, 3.484, 9.926], [9.48, 2.924, 5.782], [9.494, 8.159, 6.354], [8.336, 3.964, 6.409], [0.109, 9.103, 12.116], [6.788, 7.422, 6.124], [2.487, 3.603, 10.86], [6.814, 1.125, 9.967], [1.872, 0.533, 11.212], [6.843, 3.628, 5.835], [3.835, 8.87, 14.023], [4.899, 8.027, 13.183], [1.435, 4.914, 16.106], [4.254, 6.702, 12.502], [6.566, 10.04, 9.77], [8.656, 5.58, 6.305], [7.267, 5.78, 12.804], [0.212, 9.227, 6.705], [10.452, 4.843, 10.86], [4.4, 2.756, 8.681], [0.053, 4.744, 12.441], [8.275, 7.118, 6.786], [8.093, 6.623, 9.873], [2.301, 9.947, 10.056], [4.267, 8.167, 5.342], [3.259, 9.254, 6.092], [3.869, 7.798, 8.461], [1.657, 8.867, 5.981], [5.261, 3.991, 6.096], [7.809, 3.521, 11.855], [7.061, 5.369, 10.131], [0.481, 8.214, 10.777], [4.216, 2.88, 5.471], [2.848, 0.319, 12.501], [2.509, 6.097, 15.714], [6.773, 4.733, 11.582], [6.439, 1.364, 11.56], [1.594, 2.156, 5.864], [10.28, 0.24, 6.218], [2.362, 7.375, 8.889], [4.909, 7.994, 9.696], [9.206, 8.984, 12.853], [8.092, 7.309, 8.406], [9.863, 3.521, 10.143], [1.848, 2.116, 10.896], [8.309, 1.562, 9.504], [3.715, 9.208, 7.663], [4.08, 5.132, 12.983], [5.565, 8.943, 12.049], [5.203, 6.975, 6.021], [5.23, 4.466, 11.894], [8.313, 3.641, 7.99], [9.335, 3.171, 14.338], [6.11, 8.7, 10.534], [0.012, 2.103, 8.015], [7.441, 7.8, 10.759], [4.516, 6.73, 7.461], [3.172, 1.799, 6.142], [5.078, 5.465, 5.396], [3.427, 1.845, 7.752], [1.516, 4.772, 10.321], [9.559, 6.081, 10.283], [3.462, 0.288, 5.585], [4.916, 3.97, 7.708], [2.086, 10.496, 15.021], [3.754, 6.246, 16.709], [9.313, 2.744, 8.883], [2.517, 9.735, 13.684], [0.502, 9.185, 8.323], [5.971, 7.501, 14.359], [4.24, 4.671, 22.59], [1.764, 2.916, 24.348], [4.573, 6.421, 24.402], [9.822, 2.914, 24.402], [1.764, 6.418, 24.348], [5.065, 1.177, 18.794], [9.256, 6.258, 19.048], [3.13, 9.918, 22.875], [7.012, 9.919, 24.346], [5.718, 8.167, 23.976], [0.466, 4.663, 23.977], [4.24, 1.169, 22.591], [1.712, 8.168, 22.389], [0.465, 8.164, 23.976], [0.399, 6.576, 20.139], [5.13, 4.511, 18.752], [0.468, 1.164, 23.978], [8.381, 9.917, 22.875], [2.758, 2.243, 17.817], [5.616, 9.855, 20.632], [9.492, 1.165, 22.59], [4.034, 2.926, 19.237], [6.963, 8.164, 22.389], [9.131, 0.316, 15.652], [1.764, 9.916, 24.348], [2.51, 4.666, 18.619], [7.014, 6.419, 24.349], [4.441, 1.25, 15.852], [2.91, 6.281, 20.672], [6.594, 4.747, 20.255], [6.932, 9.879, 14.831], [3.019, 9.762, 20.723], [1.724, 8.246, 20.345], [1.477, 4.776, 20.378], [3.129, 6.42, 22.875], [5.715, 1.167, 23.977], [4.572, 9.917, 24.402], [7.01, 2.916, 24.347], [1.161, 3.377, 17.429], [9.541, 10.147, 18.929], [9.823, 6.415, 24.4], [1.712, 4.667, 22.392], [10.31, 1.575, 18.393], [8.379, 2.914, 22.876], [8.38, 6.415, 22.874], [4.57, 2.92, 24.403], [0.34, 9.57, 20.172], [2.753, 3.135, 20.722], [3.046, 8.042, 18.777], [9.49, 4.663, 22.591], [8.097, 2.844, 20.53], [3.13, 2.919, 22.875], [6.962, 1.166, 22.39], [7.764, 0.9, 18.634], [5.715, 4.668, 23.978], [8.742, 2.8, 18.559], [6.96, 4.668, 22.392], [8.035, 6.382, 20.738], [1.713, 1.169, 22.39], [9.491, 8.166, 22.588], [6.902, 8.32, 20.133], [2.979, 10.327, 17.49], [5.574, 2.914, 20.632], [6.61, 1.114, 20.37], [10.449, 4.153, 19.157], [4.241, 8.169, 22.588], [9.822, 9.914, 24.402], [4.194, 9.767, 19.058], [7.88, 4.768, 18.706], [3.952, 6.224, 18.717], [8.177, 10.014, 20.69], [7.676, 5.202, 15.54], [10.017, 6.564, 17.199], [7.449, 2.511, 16.775], [8.346, 3.512, 15.614], [8.516, 8.175, 18.861], [1.563, 2.358, 15.702], [0.358, 0.157, 11.64], [9.292, 8.275, 15.237], [2.857, 1.005, 16.282], [0.019, 7.925, 16.321], [6.788, 2.555, 14.256], [2.873, 5.489, 14.225], [2.913, 4.007, 12.415], [1.108, 3.878, 14.058], [1.607, 7.459, 15.639], [6.608, 5.897, 14.365], [0.095, 9.214, 17.407], [6.422, 0.457, 16.749], [1.328, 8.775, 13.163], [7.46, 2.068, 12.822], [5.245, 4.916, 14.267], [9.614, 3.696, 16.777], [5.903, 9.072, 18.237], [8.604, 0.892, 13.155], [8.558, 9.921, 14.418], [5.628, 6.672, 19.885]]}, "run_times": ["melt and quench of 2 cells with the learned potential PET-MAD, 64 runs (170 atoms): 2,615 to 6,395 s each on 4 vCPUs (AMD EPYC, Intel Xeon).", "r²SCAN relaxation, 128 runs (170 atoms): 99 to 728 s each on 16 vCPUs (AMD EPYC, Intel Xeon).", "HSE06 single point, 4 runs (170 atoms): 606 to 1,028 s each on 16 vCPUs (AMD EPYC, Intel Xeon)."]}